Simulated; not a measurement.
{"formula": "LaMg3Ir", "space_group": "P2_1/m", "property": "orbital make-up of the electronic states", "method": {"name": "r²SCAN, with Löwdin's projections of the states", "program": "our DFT code", "known_error": "In our tests on 61 crystals, our DFT code and VASP agreed within 0.05 eV on a centre and 1 point on a share nine times in ten, but another choice of orbitals often changes a share by 10 to 60% of itself, and typically moves a centre by 0.1 eV, or by 0.3 for an early metal's d and 0.7 for a metal's p."}, "notes": ["Our DFT code projects the states on free atoms' orbitals, made orthogonal by Löwdin's method, and our own script averages over energy, so counts and shares are approximate.", "A shell's centre is the mean energy of the middle 80% of its filled states, over all its element's atoms, and its marks are the means around their 10% and 90% points. Its count includes its share of the bonds, so a formally empty shell has one too.", "Energies are from the Fermi level, and states are counted down to −12 eV, or −17 for La 5d. A shell may have gaps between its marks, so its centre is a mean and needn't be a level. Weight in a distant band can pull a mark far out, and the centre too.", "Densities of states are of both spins, and are converged to about 5%, except beside narrow peaks and in dips. Those at the Fermi level are averaged over about 0.1 eV, so beside a steep edge they take in its tail.", "The d shell of La is wide enough to take in part of the neighbours' states, so its weight in the filled states and at the Fermi level can be too high.", "The f shell of La is empty in the free atom, so its count is mixed in from other states, and its weight in the filled states and at the Fermi level depends much on the projection.", "These states are calculated without spin–orbit coupling, which would split Ir 5d."], "caution": "Some of these results are doubtful; see the notes after them.", "values": {"filled_shells": {"La 5d": {"electrons_per_atom": 2.7, "centre_eV": -2.31, "lower_mark_eV": -4.2, "upper_mark_eV": -0.4}, "La 4f": {"electrons_per_atom": 0.2, "centre_eV": -1.75, "lower_mark_eV": -3.1, "upper_mark_eV": -0.3}, "Ir 5d": {"electrons_per_atom": 8.3, "centre_eV": -2.42, "lower_mark_eV": -3.4, "upper_mark_eV": -1.3}}, "states_at_the_fermi_level_per_eV_per_atom": 0.5, "mean_states_per_eV_per_atom_in_ranges_from_the_fermi_level": {"−1.5 to 0 eV": 0.52, "−0.3 to 0 eV": 0.49, "0 to 0.3 eV": 0.5, "0 to 1.5 eV": 0.5}, "shares_at_the_fermi_level_percent": {"La 5d": 30, "Ir 5d": 14, "La 4f": 4, "the rest": 52}, "states_at_the_fermi_level_per_eV_per_atom_of_its_element": {"La 5d": 0.74, "La 4f": 0.089, "Ir 5d": 0.35}}, "structure": {"cell": {"a": 5.557, "b": 6.012, "c": 7.367, "beta": 108.43}, "sites": [["La", "2e", 0.0988, 0.25, 0.4056], ["Mg", "2e", 0.0316, 0.25, 0.885], ["Mg", "4f", 0.4806, 0.5026, 0.2038], ["Ir", "2e", 0.6744, 0.25, 0.5257]], "relaxed_in": "r²SCAN", "starting_structure": "a calculated one from the Alexandria database"}, "ground_state": {"method": "r²SCAN", "program": "our DFT code", "energy_above_hull_meV_per_atom": 38, "magnetic_order": "none"}, "notes_on_the_results": {"notes": ["Within 1.5 eV of the Fermi level the density of states, per eV and atom and averaged over about 0.1 eV, is highest (0.65) at −1.30 eV. Within 1.5 eV of the Fermi level it is lowest (0.40) at −0.90 eV.", "The rest of the states lies in shells that aren't named, such as most elements' outer s, or in no orbital, as between the atoms. At the Fermi level it is so large that the named shells are a poor description. Most metals' empty p shells aren't projected on, so their neighbours' counts and shares take in part of that weight."]}, "run_times": {"this_property": ["Our DFT code, r²SCAN single point with density of states (10 atoms, 210 k-points, 1,430-point k-mesh for the density of states): 48 s on 16 vCPUs (AMD EPYC)."]}}